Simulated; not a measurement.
{"formula": "Ba2Cu2FeF12", "space_group": "P-1", "property": "surface energy and work function", "of": {"face": "(0 0 1)", "termination": "half a plane of F, with half a plane of F at 0.52 Å and Cu at 1.31 Å beneath it as cut"}, "method": {"name": "r²SCAN on a slab", "program": "dft", "known_error": "In our r²SCAN tests on four faces of Fe and Ni, work functions were 0.25 to 1.0 eV too low, and Fe's mean surface energy matched measurement; other magnets' are untested."}, "notes": ["The slab was started in the crystal's magnetic order, and no other was tried at the face.", "The surface stress is rough: in our test on one face of a metal, it went from 0.8 to 1.9 N/m with the mesh and the thickness.", "The moments are sizes, for each element's outermost atoms, however deep those lie. Each is within a sphere whose radius is about 0.4 of its atom's shortest bond, so a change in that bond at the face changes the value by that alone.", "The cut isn't flat, but goes round some atoms.", "The cut breaks 22.8 Ba–F (2.85 to 3.13 Å) and 5.7 Cu–F (2.02 Å) bonds per nm², for the two new faces together.", "The slab's atoms weren't shaken in DFT, so any distortion that orders the orbitals at the face may have been missed. In our tests with a U on six faces whose ions have a choice of orbitals, shaking lowered two surface energies, by 12 and 23%.", "The slab is bare and stoichiometric. A learned potential (PET-OMat) chose its cut and starting positions, from which r²SCAN relaxed it. A reconstruction may have been missed, and no other thickness was tried.", "The remaining notes are on the crystal's structure and ground state.", "r²SCAN can choose the wrong magnetic order, or give one to a crystal that really has none."], "caution": "Some of these results are doubtful; see the notes after them.", "structure": {"cell": {"a": 5.318, "b": 6.864, "c": 7.358, "alpha": 64.83, "beta": 70.17, "gamma": 73.85}, "sites": [["Ba", "2i", 0.2084, 0.2946, 0.2666], ["Cu", "2i", 0.4409, 0.7243, 0.3353], ["Fe", "1a", 0, 0, 0], ["F", "2i", 0.0424, 0.7158, 0.0029], ["F", "2i", 0.097, 0.8883, 0.2636], ["F", "2i", 0.2551, 0.467, 0.5423], ["F", "2i", 0.3262, 0.8458, 0.5389], ["F", "2i", 0.3756, 0.0214, 0.8477], ["F", "2i", 0.4754, 0.4007, 0.8616]], "relaxed_in": "r²SCAN", "starting_structure": "a guess, made by putting other elements into another crystal's structure, and relaxing or resizing it with learned potentials", "slab": {"atoms": 68, "thickness_A": 12.9, "surface_cell": {"a": 5.32, "b": 13.27, "gamma": 83.5}}}, "values": {"surface_energy_J_per_m2": 0.68, "work_function_eV": 7.49, "tensile_surface_stress_averaged_over_directions_N_per_m": 0.9, "outer_atoms_move_out_from_slab_middle_A": {"F": -0.15}, "moment_within_spheres_of_topmost_atoms_μB": {"Cu": 0.44, "Fe": 3.91}, "their_moment_within_spheres_in_the_crystal_μB": {"Cu": 0.99, "Fe": 3.94}}, "ground_state": {"method": "r²SCAN", "program": "dft", "energy_above_hull_meV_per_atom": 0, "magnetic_order": "antiferromagnetic", "kind_of_order_is_decided_in_this_method": false}, "notes_on_the_results": {"notes": ["In r²SCAN+U (U = 2.5 eV on Fe) the crystal has a gap of 0.14 eV. Here it's relaxed and cut without the U, which our slabs keep only for closed shells, or for magnets with a clear gap. The slab's d or f electrons may still have settled in other orbitals than the crystal's, which isn't checked directly.", "The remaining notes are on the crystal's structure and ground state.", "The magnetic order is undecided, since the lowest states are too close to rank with confidence.", "Without a U, the gap in r²SCAN of a compound with moments on an open d shell can be several times too narrow."]}, "run_times": {"this_property": ["The learned potential PET-OMat, first guess at the structure, which DFT may not use (34 atoms): 11 s on 4 vCPUs (AMD EPYC).", "The learned potential PET-OMat, screening and relaxations of candidate slabs, 4 runs: from 2.1 min (at most 96 atoms, 1 face) to 6.9 min (at most 150 atoms, 8 faces) on 16 vCPUs (AMD EPYC), summing to 16 min.", "r²SCAN relaxation in a fixed cell, 4 runs (spin-polarised, cell with vacuum): from 6.4 min (68 atoms, 21 k-points, 6 steps) to 14 min (102 atoms, 15 k-points, 9 steps) on 16 vCPUs (Intel Xeon), summing to 35 min.", "r²SCAN single point, 7 runs (spin-polarised): from 5.1 min (34 atoms, 605 k-points) to 13 min (102 atoms, 28 k-points, cell with vacuum) on 16 vCPUs (Intel Xeon), summing to 61 min.", "r²SCAN single point with band energies (102 atoms, 28 k-points, bands at 17 k-points, spin-polarised, cell with vacuum): 13 min on 16 vCPUs (Intel Xeon).", "Together these used 34 vCPU-hours.", "These runs were for 4 cuts of its faces together."]}}